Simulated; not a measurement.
{"formula": "ZrCoRhAl", "space_group": "F-43m", "property": "relaxed structure and formation energy", "method": {"name": "r²SCAN", "program": "dft", "known_error": "On magnetic metals in our tests, it missed measured formation enthalpies by 0.08 eV per atom and volumes by 2% on average. Its competing phases and elements may have used any of our builds. Put on one zero, their energies agreed within 0.13 meV per atom in nine of ten, but about one magnetic run in fifty ended in another state."}, "notes": ["A learned potential took the relaxation's first steps, and DFT finished it. No distortion of lower symmetry was looked for, except any that an order of spins or orbitals brings, so the crystal may be unstable against one.", "The hull is built from a list of measured and predicted phases of these elements, in the same method. Most of those were relaxed by a learned potential and then loosely by DFT, which in a few left the potential's cell as it was.", "In our tests the cohesive energies of 22 transition metals missed by 0.4 eV per atom on average, and a compound carries its elements' errors in proportion.", "The states at the Fermi level are averaged over about 0.1 eV.", "The formation energy is relative to ω-Zr (lower in r²SCAN than its usual form), ferromagnetic fcc Co (lower in r²SCAN than its usual form), fcc Rh and fcc Al.", "Our list of phases has no other structure of this formula, so none was compared.", "r²SCAN puts the magnetic metals Cr, Fe and Co too low in energy beside many of their compounds, so one that has been made can seem unstable, most of all where that element is among its competing phases. In our tests, the formation energies of CoSb, Co₂P, Zr₂Co, HfCo₂, FeGe, FeSi and Cr₃Si lay about 0.1 to 0.2 eV per atom above measured ones, but those of Pt's alloys with Cr or Fe (CrPt₃, FePt, FePt₃ and Fe₃Pt) lay about as far below.", "r²SCAN can give a metal moments that are too large, or that the real one lacks, and can choose the wrong order."], "structure": {"cell": {"a": 6.207}, "sites": [["Zr", "4a", 0, 0, 0], ["Co", "4c", 0.25, 0.25, 0.25], ["Rh", "4d", 0.75, 0.75, 0.75], ["Al", "4b", 0.5, 0.5, 0.5]], "relaxed_in": "r²SCAN", "before_relaxation": {"source": "a calculated one from the Open Quantum Materials Database", "space_group": "F-43m", "cell": {"a": 6.225}, "sites": [["Zr", "4a", 0, 0, 0], ["Co", "4c", 0.25, 0.25, 0.25], ["Rh", "4d", 0.75, 0.75, 0.75], ["Al", "4b", 0.5, 0.5, 0.5]]}}, "values": {"formation_energy_eV_per_atom": -0.781, "energy_above_hull_meV_per_atom": 0, "cohesive_energy_eV_per_atom": 5.64, "band_gap_eV": 0.0, "states_at_fermi_level_per_eV_per_atom": 0.31, "unenhanced_sommerfeld_coefficient_mJ_per_K2_per_mol_of_atoms": 0.73, "density_g_per_cm3": 7.78, "volume_Å3_per_atom": 14.94, "magnetic_order": "antiferromagnetic", "kind_of_order_is_decided_in_this_method": true, "net_moment_μB_per_formula_unit": 0.0, "dimensions_of_bonding": 3, "is_polar": false, "nearest_neighbours_Å": {"Co–Al": 2.69, "Zr–Co": 2.69, "Zr–Rh": 2.69}, "neighbours": {"Zr": "4 Co at 2.69 Å, 4 Rh at 2.69 Å and 6 Al at 3.10 Å", "Co": "4 Al at 2.69 Å, 4 Zr at 2.69 Å and 6 Rh at 3.10 Å", "Rh": "4 Zr at 2.69 Å, 4 Al at 2.69 Å and 6 Co at 3.10 Å", "Al": "4 Co at 2.69 Å, 4 Rh at 2.69 Å and 6 Zr at 3.10 Å"}, "lowest_mixture_of_other_formulas": [{"formula": "Co2ZrAl", "space_group": "Fm-3m", "share_of_atoms": 0.5, "formation_energy_eV_per_atom": -0.513, "structure_is_from": "the Materials Project"}, {"formula": "Rh2ZrAl", "space_group": "I4/mmm", "share_of_atoms": 0.5, "formation_energy_eV_per_atom": -1.044, "structure_is_from": "OQMD"}], "energy_above_that_mixture_meV_per_atom": -2}, "run_times": {"relaxation_and_ground_state": ["The learned potential PET-OMat, first guess at the structure, which DFT may not use (4 atoms): 10 s on 4 vCPUs (AMD EPYC).", "r²SCAN single point, 7 runs: from 6 s (4 atoms, 9×9×9 k-mesh, light settings) to 32 s (8 atoms, 720 k-points, spin-polarised) on 4 vCPUs (AMD EPYC), summing to 96 s.", "r²SCAN single point (16 atoms, 256 k-points, spin-polarised, light settings): 14 s on 16 vCPUs (AMD EPYC).", "r²SCAN relaxation (4 atoms, 9×9×9 k-mesh, spin-polarised, 5 steps): 10 s on 4 vCPUs (AMD EPYC).", "r²SCAN relaxation (4 atoms, 15×15×15 k-mesh, spin-polarised, 2 steps): 10 s on 16 vCPUs (AMD EPYC).", "r²SCAN single point with band energies (8 atoms, 720 k-points, bands at 186 k-points, spin-polarised): 21 s on 16 vCPUs (AMD EPYC).", "Together these used 20 vCPU-minutes."]}}